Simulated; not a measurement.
{"formula": "Ba2GaSe4", "space_group": "P2_1/c", "property": "relaxed structure and ground state", "method": {"name": "PBEsol", "program": "VASP 6.6.1", "in_general": "The crystal is relaxed with density functional theory in VASP, a plane-wave PAW code, using PBEsol, a GGA functional, with spin. DFT starts from a learned potential's guess (PET-MAD or PET-OMat) where that lies near the starting structure, and from the starting structure too where the guess goes far. A few collinear magnetic orders are tried wherever a moment survives, and the relaxation keeps the starting symmetry unless such an order lowers it. All this is at 0 K, for perfectly ordered crystals, without zero-point energy, spin–orbit coupling, a Hubbard U or long-range dispersion forces. VASP gives the energies, forces and stresses, and our own optimiser moves the atoms and the cell, with the stress corrected for the finite cutoff."}, "values": {"volume_Å3_per_atom": 29.68, "density_g_per_cm3": 5.28, "formation_energy_eV_per_atom": -1.444, "band_gap_eV": 0.98, "least_direct_gap_eV": 0.98, "magnetic_order": "none"}, "structure": {"cell": {"a": 13.13, "b": 6.399, "c": 20.411, "beta": 104.28}, "sites": [["Ba", "4e", 0.0259, 0.2329, 0.1878], ["Ba", "4e", 0.1192, 0.2386, 0.4616], ["Ba", "4e", 0.3533, 0.744, 0.4511], ["Ba", "4e", 0.3923, 0.2347, 0.2835], ["Ga", "4e", 0.1958, 0.6811, 0.6005], ["Ga", "4e", 0.3865, 0.1748, 0.5979], ["Se", "4e", 0.0786, 0.7282, 0.1668], ["Se", "4e", 0.1088, 0.7365, 0.4817], ["Se", "4e", 0.1866, 0.0487, 0.325], ["Se", "4e", 0.188, 0.077, 0.8242], ["Se", "4e", 0.2276, 0.1936, 0.1263], ["Se", "4e", 0.3743, 0.6998, 0.1162], ["Se", "4e", 0.384, 0.2457, 0.4833], ["Se", "4e", 0.4554, 0.7358, 0.3207]], "relaxed_in": "PBEsol", "starting_structure": "a calculated one from the Materials Project", "before_relaxation": {"space_group": "P2_1/c", "cell": {"a": 13.436, "b": 6.541, "c": 21.035, "beta": 104.29}, "sites": [["Ba", "4e", 0.0275, 0.2315, 0.1876], ["Ba", "4e", 0.1184, 0.2372, 0.462], ["Ba", "4e", 0.3542, 0.7432, 0.4515], ["Ba", "4e", 0.3932, 0.235, 0.2838], ["Ga", "4e", 0.1965, 0.6831, 0.5998], ["Ga", "4e", 0.3849, 0.1769, 0.5982], ["Se", "4e", 0.0793, 0.7272, 0.1644], ["Se", "4e", 0.1108, 0.735, 0.4827], ["Se", "4e", 0.1867, 0.0503, 0.3258], ["Se", "4e", 0.1879, 0.0802, 0.8251], ["Se", "4e", 0.2286, 0.1868, 0.1258], ["Se", "4e", 0.3726, 0.693, 0.1157], ["Se", "4e", 0.3837, 0.2453, 0.4857], ["Se", "4e", 0.4579, 0.7362, 0.3218]]}}, "notes_on_the_results": {"notes": ["Relaxed Ba₂GaSe₄: space group P2_1/c, 56 atoms in the primitive cell, 29.68 Å³ per atom, 5.28 g/cm³", "Neighbours: Ba1 has 9 Se at 3.21 to 3.56 Å. Ba2 has 8 Se at 3.20 to 3.47 Å. Ba3 has 8 Se at 3.26 to 3.59 Å [BaSe₈ triangular dodecahedron]. Ba4 has 8 Se (7 at 3.23 to 3.41 and 1 at 4.11 Å) and 1 Ga at 3.82 Å [1 more Se at 4.49 Å]. Ga1 and Ga2 have 4 Se at 2.36 to 2.47 Å [GaSe₄ tetrahedron, angles 100 to 127°]. Se1 and Se8 have 1 Ga at 2.36 to 2.39 Å and 4 Ba at 3.20 to 3.56 Å. Se2 has 1 Ga at 2.44 Å and 5 Ba at 3.22 to 3.48 Å. Se3 and Se4 have 1 Se at 2.40 Å and 5 Ba at 3.23 to 3.59 Å. Se5 has 2 Ga at 2.45 and 2.47 Å (113° apart) and 3 Ba (1 at 3.21, 1 at 3.34 and 1 at 3.41 Å). Se6 has 2 Ga at 2.41 and 2.44 Å (113° apart) and 2 Ba at 3.25 and 3.33 Å. Se7 has 1 Ga at 2.37 Å and 5 Ba (4 at 3.26 to 3.39 and 1 at 4.11 Å).", "Formation energy: −1.444 eV per atom, from bcc Ba (space group Im-3m), α-Ga (space group Cmce) and trigonal Se (space group P3_121).", "Magnetism: no moments survive from a start with parallel spins.", "Band gap (PBEsol): 0.98 eV, direct, at the zone-boundary point k = (0, 0.5, 0). Here k is in the reciprocal axes of the conventional cell."]}, "run_times": {"this_calculation": ["The learned potential PET-MAD, first guess at the structure, which DFT may not use (56 atoms): 14 s on 4 vCPUs (AMD EPYC).", "VASP, PBEsol single point, 2 runs (56 atoms): 8.3 min (4 k-points, spin-polarised, light settings) and 14 min (18 k-points) on 32 vCPUs.", "The learned potential PET-OMat, finite-difference Hessian to precondition DFT's relaxation, 2 runs (56 atoms): 16 to 28 s each on 4 vCPUs.", "VASP, PBEsol relaxation, 2 runs (56 atoms): 24 min (4 k-points, 4 steps) and 33 min (8 k-points, 3 steps) on 32 vCPUs (Intel Xeon).", "VASP, PBEsol single point with band energies (56 atoms, 8 k-points, bands at 77 k-points): 77 min on 32 vCPUs (Intel Xeon).", "Together these used 84 vCPU-hours."]}}